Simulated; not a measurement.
{"formula": "Ca5TiN4F2", "space_group": "Amm2", "property": "refractive index and optical absorption", "method": {"name": "r²SCAN by independent particles, moved to HSE06's gap, without excitons, local fields, phonons or spin–orbit coupling", "program": "dft", "known_error": "In our tests on 54 crystals with direct gaps over 1.2 eV, it missed the refractive index measured below the gap by 3% on average, while Abbe numbers were about a quarter too high, and absorption near the edge was often only half the measured."}, "notes": ["The onsets share the error of HSE06's gap. We have no test on such crystals, and in our tests on other compounds of early transition metals HSE06 was usually wider than the measured gap, mostly an edge of absorption, by 0.4 to 1.0 eV.", "The remaining notes are on the crystal's structure and ground state.", "The gap in r²SCAN is typically 20 to 30% too narrow, by our tests."], "structure": {"cell": {"a": 6.901, "b": 9.492, "c": 5.704}, "sites": [["Ca", "2a", 0, 0, 0], ["Ca", "8f", 0.2797, 0.1834, 0.4859], ["Ti", "2b", 0.5, 0, 0.0089], ["N", "4c", 0.2716, 0, 0.2116], ["N", "4e", 0.5, 0.1626, 0.8038], ["F", "4d", 0, 0.1962, 0.7547]], "relaxed_in": "r²SCAN", "starting_structure": "a calculated one from the Alexandria database"}, "values": {"refractive_index_at_long_wavelengths": 2.14, "electronic_permittivity": 4.58, "refractive_index_at_589_nm": 2.24, "refractive_index_at_589_nm_by_polarisation": {"along a": 2.25, "along b": 2.24, "along c": 2.23}, "birefringence_at_long_wavelengths": 0.01, "birefringence_at_589_nm": 0.017, "abbe_number": 15, "onset_of_direct_absorption_at_1_per_μm_eV": 3.32, "onset_above_band_gap_eV": 0.46, "onset_of_direct_absorption_at_10_per_μm_eV": 3.97, "direct_absorption_at_589_nm_per_μm": 0, "efficiency_of_an_ideal_solar_cell_0.5_μm_thick_by_direct_absorption_percent": 2.2}, "ground_state": {"method": "r²SCAN", "program": "dft", "energy_above_hull_meV_per_atom": 106, "magnetic_order": "none"}, "notes_on_the_results": {"notes": ["Every transition is moved up by 0.62 eV, which makes the least direct gap 2.86 eV, as in HSE06. That is also its band gap.", "The transition across r²SCAN's least direct gap, at Γ, is forbidden or nearly so: its Kane energy 2|p|²/m is under 0.01 eV. The first transition at that point whose mean Kane energy is 1 eV or more lies 1.70 eV higher.", "Direct absorption that is under 1 per μm, but can still matter in a thick piece, begins at the least direct gap of 2.86 eV.", "Some polarisation reaches 1 per μm at 3.15 eV, and at 3.65 eV all of them do, a spread of 0.49 eV. By axis, it is first reached at 3.44 eV along a, 3.15 eV along b and 3.65 eV along c.", "Up to 10 eV, the mean ε₂, smoothed by 0.1 eV, has peaks of 7.5 at 5.1 eV and 7.5 at 5.7 eV.", "Sunlight (AM1.5G) offers 2.7 mA/cm² above the band gap of 2.86 eV, of which a film 500 nm thick on a mirror, with no reflection at its front, absorbs 0.9. With only the radiative loss of a perfect absorber with that gap, a film's efficiency would be 2.2%."]}, "run_times": {"this_property": ["HSE06 single point with band energies (12 atoms, 48 k-points, bands at 4 k-points): 18 s on 16 vCPUs (AMD EPYC).", "r²SCAN single point with independent-particle optics (12 atoms, 96 k-points, 48-point k-mesh for the optics, 118 bands, k·p interpolation between the k-points): 56 s on 4 vCPUs (AMD EPYC).", "r²SCAN single point with independent-particle optics (12 atoms, 96 k-points, 1 k-point for the optics, 49 empty bands): 19 s on 4 vCPUs (AMD EPYC).", "Together these used 9.8 vCPU-minutes."]}}